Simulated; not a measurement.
{"material": "amorphous ZrO₂ on Ge", "family": "amorphous insulators on silicon, germanium and other cubic channels", "design": {"channel": "Ge", "host": "Zr", "guest": "Zr", "share": 0.4, "nitrogen": 0}, "what": "one periodic stack of amorphous ZrO₂ and Ge(001), with two interfaces", "formula": "Zr41Ge88O98", "method": "A stack is periodic, with two abrupt interfaces on Ge(001), and has no native oxide, interlayer, hydrogen or fixed charge. The insulator has just enough extra anions to take the electrons of the faces' cut bonds. The insulator was melted and quenched between the faces by the learned potential PET-MAD, with every mass set to 25 u, under restraints that keep the channel whole, its back bonds free of anions, the anions apart and the film unpolarised. Then r²SCAN relaxed it for up to about eight steps at one k-point, with the channel's inner planes held, and lined up the two sides by the potentials at their atoms. The insulator's edges are medians over 6 cells of the glass alone, which PET-MAD quenched and r²SCAN relaxed. They are from PBE0 with 1/ε∞ of exact exchange, in one snapshot of PET-MAD's zero-point and 300 K vibrations. The channel's edges are HSE06's at r²SCAN's lattice, with the valence edge raised as spin–orbit coupling raises r²SCAN's. The code is our DFT code, but for the channel's lattice and spin–orbit shift and the glass's ε∞, which are VASP's.", "check_against_measurements": {"summary": "This method failed its check, against internal photoemission from one group on 12 channels and photoemission from seven groups on silicon. Between channels, a change in the insulator's conduction edge over the channel's valence edge was 0.68 eV off (root mean square), where 0.5 was allowed and predicting no change gives 0.70. A change of insulator was 0.69 eV off for electrons, against 0.64, and 0.87 for holes, against 0.92. Without silica, both were about twice as far off as predicting no change. Against internal photoemission, the conduction edges of insulators other than silica lay 0.5 eV too low on silicon, on average, and 0.5 eV too high on germanium. Barriers for holes were 0.7 eV too high on average, and Al₂O₃'s and HfO₂'s on silicon 0.9 to 2.3 eV too high. Nine of the alloy channels weren't compared, SiGe among them. The channel's gap, which the barrier for electrons subtracts, is unchecked, as are the density, the permittivity and the bonds.", "properties": {}}, "caveats": ["The potential feels no long-range field, and it sets where the ions near the interface end up, and so the interface's dipole. Melting eight pairs again in r²SCAN moved their mean barriers by up to 0.7 eV, and the standard errors leave that out.", "A stack has a gap if r²SCAN gives it over 0.3 eV at its one k-point. The others are averaged in, and the mean is unsound if they are the majority.", "By our own rule, a cell is partly crystallised if its cations' strongest Bragg peak is over half a perfect crystal's. Glassy ones have 0.15 to 0.4 of it, and some lie between.", "The hybrid's gaps of these glasses can miss those of real films by about 2 eV either way. Silica's is 9.9 eV against a measured 8.9 (Afanas'ev and Stesmans, 2000)."], "this_stack": {"electron_barrier_ev": 2.148, "hole_barrier_ev": 2.682, "r2scan_gap_at_one_k_point_ev": 0.712}, "mean_of_all_stacks": {"electron_barrier_ev": 1.911, "hole_barrier_ev": 2.918, "percent_with_a_gap": 100.0}, "partly_crystallised": false, "strongest_bragg_peak_of_the_cations": 0.276, "mean_atom_of_the_channel_faces": {"bonds_to_insulator_anions": 2.0, "bonds_to_insulator_cations": 0.0, "bonds_along_the_face": 0.0, "share_with_under_four_bonds": 0.0}, "largest_force_left_ev_angstrom": 0.041, "quench_ps": 13.8, "structure_from_learned_potential": {"lattice_angstrom": [[11.361, 0.0, 0.0], [0.0, 11.361, 0.0], [0.0, 0.0, 31.326]], "sites_fractional": [["Ge", 0.9695, 0.9633, 0.464], ["Ge", 0.253, 0.2755, 0.448], ["Ge", 0.0049, 0.5117, 0.457], ["Ge", 0.227, 0.7097, 0.4608], ["Ge", 0.5141, 0.0317, 0.4583], ["Ge", 0.7495, 0.2365, 0.4454], ["Ge", 0.4791, 0.4607, 0.4581], ["Ge", 0.7444, 0.7715, 0.4546], ["Ge", 0.1165, 0.3865, 0.4055], ["Ge", 0.3671, 0.1256, 0.4101], ["Ge", 0.122, 0.8654, 0.4168], ["Ge", 0.3757, 0.6164, 0.4134], ["Ge", 0.622, 0.3743, 0.4067], ["Ge", 0.8874, 0.109, 0.4089], ["Ge", 0.6162, 0.8855, 0.4089], ["Ge", 0.8638, 0.6258, 0.4126], ["Ge", 0.9998, 0.2477, 0.3636], ["Ge", 0.2441, 0.993, 0.3668], ["Ge", 0.9971, 0.7479, 0.3663], ["Ge", 0.2519, 0.5037, 0.3628], ["Ge", 0.4966, 0.2457, 0.363], ["Ge", 0.7496, 0.0003, 0.3628], ["Ge", 0.4959, 0.7482, 0.3661], ["Ge", 0.7485, 0.5015, 0.3639], ["Ge", 0.125, 0.125, 0.3173], ["Ge", 0.375, 0.375, 0.3173], ["Ge", 0.125, 0.625, 0.3173], ["Ge", 0.375, 0.875, 0.3173], ["Ge", 0.625, 0.125, 0.3173], ["Ge", 0.875, 0.375, 0.3173], ["Ge", 0.625, 0.625, 0.3173], ["Ge", 0.875, 0.875, 0.3173], ["Ge", 0.0, 0.0, 0.272], ["Ge", 0.25, 0.25, 0.272], ["Ge", 0.0, 0.5, 0.272], ["Ge", 0.25, 0.75, 0.272], ["Ge", 0.5, 0.0, 0.272], ["Ge", 0.75, 0.25, 0.272], ["Ge", 0.5, 0.5, 0.272], ["Ge", 0.75, 0.75, 0.272], ["Ge", 0.125, 0.375, 0.2267], ["Ge", 0.375, 0.125, 0.2267], ["Ge", 0.125, 0.875, 0.2267], ["Ge", 0.375, 0.625, 0.2267], ["Ge", 0.625, 0.375, 0.2267], ["Ge", 0.875, 0.125, 0.2267], ["Ge", 0.625, 0.875, 0.2267], ["Ge", 0.875, 0.625, 0.2267], ["Ge", 0.0, 0.25, 0.1813], ["Ge", 0.25, 0.0, 0.1813], ["Ge", 0.0, 0.75, 0.1813], ["Ge", 0.25, 0.5, 0.1813], ["Ge", 0.5, 0.25, 0.1813], ["Ge", 0.75, 0.0, 0.1813], ["Ge", 0.5, 0.75, 0.1813], ["Ge", 0.75, 0.5, 0.1813], ["Ge", 0.125, 0.125, 0.136], ["Ge", 0.375, 0.375, 0.136], ["Ge", 0.125, 0.625, 0.136], ["Ge", 0.375, 0.875, 0.136], ["Ge", 0.625, 0.125, 0.136], ["Ge", 0.875, 0.375, 0.136], ["Ge", 0.625, 0.625, 0.136], ["Ge", 0.875, 0.875, 0.136], ["Ge", 0.0011, 0.0023, 0.0887], ["Ge", 0.2584, 0.2446, 0.0886], ["Ge", 0.0017, 0.4956, 0.0878], ["Ge", 0.2468, 0.757, 0.0917], ["Ge", 0.5115, 0.9917, 0.0906], ["Ge", 0.7427, 0.2598, 0.0898], ["Ge", 0.4978, 0.498, 0.091], ["Ge", 0.7564, 0.7508, 0.0888], ["Ge", 0.1386, 0.3752, 0.0427], ["Ge", 0.3882, 0.1079, 0.0448], ["Ge", 0.1473, 0.8934, 0.0425], ["Ge", 0.3766, 0.6324, 0.0507], ["Ge", 0.6148, 0.3797, 0.0414], ["Ge", 0.8716, 0.1366, 0.0473], ["Ge", 0.6468, 0.8856, 0.0412], ["Ge", 0.8746, 0.6245, 0.0414], ["Ge", 0.0247, 0.2245, 0.0037], ["Ge", 0.3213, 0.96, 0.9893], ["Ge", 0.0241, 0.752, 0.0052], ["Ge", 0.238, 0.5408, 0.0011], ["Ge", 0.5117, 0.2246, 0.9979], ["Ge", 0.7473, 0.0439, 0.992], ["Ge", 0.5138, 0.7462, 0.008], ["Ge", 0.7125, 0.5317, 0.9964], ["O", 0.119, 0.7172, 0.7597], ["Zr", 0.2714, 0.9766, 0.8718], ["O", 0.1606, 0.3677, 0.6368], ["O", 0.0026, 0.5519, 0.9224], ["O", 0.5147, 0.0708, 0.7966], ["O", 0.1404, 0.884, 0.9015], ["O", 0.4057, 0.7588, 0.6778], ["O", 0.2185, 0.8374, 0.597], ["Zr", 0.0944, 0.8826, 0.6394], ["O", 0.1276, 0.1322, 0.6952], ["O", 0.9501, 0.45, 0.5044], ["Zr", 0.5181, 0.222, 0.8351], ["O", 0.844, 0.6801, 0.6643], ["Zr", 0.1374, 0.1205, 0.5368], ["O", 0.9391, 0.5343, 0.769], ["O", 0.6309, 0.1401, 0.9742], ["O", 0.6067, 0.3881, 0.8508], ["Zr", 0.9069, 0.0565, 0.5961], ["Zr", 0.2131, 0.7132, 0.7081], ["Zr", 0.5965, 0.7592, 0.5582], ["O", 0.9514, 0.3037, 0.7997], ["Zr", 0.5203, 0.2221, 0.6458], ["Zr", 0.3831, 0.0252, 0.569], ["O", 0.4814, 0.3964, 0.6124], ["O", 0.6699, 0.9154, 0.9107], ["O", 0.3874, 0.1433, 0.8719], ["O", 0.365, 0.3608, 0.4734], ["O", 0.6816, 0.2795, 0.6543], ["O", 0.9858, 0.8184, 0.9544], ["O", 0.9375, 0.8782, 0.603], ["O", 0.032, 0.6907, 0.8468], ["Zr", 0.5997, 0.3993, 0.7397], ["O", 0.1398, 0.1205, 0.8999], ["O", 0.7414, 0.4544, 0.7049], ["O", 0.0901, 0.056, 0.608], ["O", 0.8974, 0.257, 0.8766], ["O", 0.7247, 0.6743, 0.8486], ["O", 0.8429, 0.7378, 0.7707], ["O", 0.729, 0.488, 0.7905], ["Zr", 0.8798, 0.3506, 0.5494], ["Zr", 0.705, 0.8485, 0.7676], ["O", 0.6295, 0.1434, 0.4662], ["Zr", 0.5943, 0.5533, 0.8282], ["O", 0.5259, 0.2549, 0.7156], ["O", 0.4828, 0.5057, 0.6919], ["O", 0.5199, 0.6432, 0.8846], ["O", 0.9935, 0.3042, 0.9577], ["Zr", 0.8454, 0.7177, 0.6044], ["O", 0.6988, 0.3327, 0.5652], ["O", 0.1118, 0.6119, 0.4761], ["Zr", 0.2092, 0.6748, 0.8112], ["Zr", 0.8812, 0.6211, 0.8218], ["O", 0.5592, 0.7692, 0.8021], ["O", 0.6517, 0.7416, 0.4979], ["Zr", 0.3948, 0.9386, 0.685], ["O", 0.8415, 0.0394, 0.9454], ["O", 0.339, 0.0052, 0.7442], ["O", 0.9148, 0.4032, 0.612], ["O", 0.2382, 0.6632, 0.8871], ["Zr", 0.6, 0.8104, 0.8686], ["O", 0.5372, 0.0601, 0.6782], ["O", 0.4066, 0.2613, 0.9586], ["O", 0.9317, 0.2698, 0.7171], ["Zr", 0.5944, 0.1022, 0.7398], ["O", 0.1632, 0.3054, 0.8597], ["O", 0.424, 0.312, 0.7939], ["Zr", 0.0261, 0.0028, 0.9297], ["Zr", 0.4211, 0.8909, 0.7916], ["O", 0.5213, 0.1507, 0.5846], ["O", 0.0049, 0.0101, 0.5152], ["O", 0.1585, 0.226, 0.488], ["O", 0.5416, 0.9042, 0.7375], ["Zr", 0.9284, 0.0794, 0.7142], ["O", 0.8567, 0.4736, 0.8581], ["O", 0.7647, 0.4578, 0.951], ["Zr", 0.2742, 0.3852, 0.8162], ["O", 0.0788, 0.086, 0.9843], ["O", 0.2358, 0.539, 0.6947], ["O", 0.201, 0.0771, 0.8225], ["O", 0.4461, 0.8541, 0.5739], ["O", 0.8548, 0.8631, 0.4775], ["O", 0.2935, 0.7239, 0.5107], ["O", 0.1568, 0.4991, 0.7912], ["Zr", 0.7693, 0.0324, 0.8791], ["O", 0.6049, 0.6405, 0.9792], ["O", 0.1817, 0.2816, 0.7678], ["O", 0.6665, 0.6996, 0.725], ["Zr", 0.1896, 0.1074, 0.7548], ["Zr", 0.0807, 0.7024, 0.9101], ["Zr", 0.3145, 0.7131, 0.5731], ["Zr", 0.0692, 0.5346, 0.6343], ["O", 0.6713, 0.257, 0.7768], ["O", 0.4146, 0.8339, 0.9757], ["O", 0.367, 0.3763, 0.8797], ["O", 0.51, 0.0322, 0.5155], ["O", 0.6883, 0.1734, 0.8561], ["O", 0.4484, 0.9075, 0.8586], ["O", 0.7086, 0.8332, 0.5937], ["Zr", 0.2043, 0.1922, 0.638], ["Zr", 0.043, 0.1771, 0.8399], ["O", 0.9737, 0.2082, 0.5617], ["O", 0.7894, 0.2597, 0.4991], ["O", 0.5167, 0.5346, 0.7709], ["O", 0.8764, 0.1453, 0.6504], ["O", 0.479, 0.6278, 0.5756], ["O", 0.5482, 0.4706, 0.5078], ["Zr", 0.0361, 0.3959, 0.7503], ["O", 0.2505, 0.5692, 0.608], ["O", 0.3112, 0.0251, 0.9389], ["O", 0.947, 0.0276, 0.8694], ["O", 0.9852, 0.6179, 0.5885], ["Zr", 0.4949, 0.6614, 0.7226], ["Zr", 0.8316, 0.6047, 0.72], ["Zr", 0.6457, 0.1674, 0.5365], ["O", 0.3498, 0.5529, 0.8296], ["O", 0.9747, 0.4833, 0.691], ["Zr", 0.3714, 0.5519, 0.896], ["O", 0.3394, 0.0405, 0.6356], ["O", 0.0198, 0.0836, 0.7724], ["O", 0.3121, 0.5053, 0.9542], ["Zr", 0.9059, 0.4089, 0.9177], ["O", 0.7108, 0.605, 0.5771], ["O", 0.2629, 0.0042, 0.5251], ["Zr", 0.3362, 0.4524, 0.6507], ["Zr", 0.7851, 0.3273, 0.8269], ["O", 0.2619, 0.8488, 0.8227], ["O", 0.7213, 0.9166, 0.8299], ["O", 0.7591, 0.0177, 0.7412], ["Zr", 0.2899, 0.2347, 0.9108], ["O", 0.7606, 0.0693, 0.5604], ["Zr", 0.8451, 0.3337, 0.6653], ["O", 0.0885, 0.7059, 0.6605], ["O", 0.266, 0.184, 0.5769], ["O", 0.3524, 0.7282, 0.76], ["Zr", 0.5852, 0.4778, 0.5698], ["O", 0.1414, 0.6594, 0.981], ["O", 0.976, 0.9392, 0.6869], ["O", 0.2169, 0.8876, 0.6886], ["O", 0.35, 0.2727, 0.6637]]}, "structure_after_r2scan": {"lattice_angstrom": [[11.361, 0.0, 0.0], [0.0, 11.361, 0.0], [0.0, 0.0, 31.326]], "sites_fractional": [["Ge", 0.9715, 0.9632, 0.4605], ["Ge", 0.2551, 0.2751, 0.446], ["Ge", 0.0054, 0.5111, 0.4546], ["Ge", 0.2272, 0.7086, 0.4585], ["Ge", 0.5153, 0.03, 0.4555], ["Ge", 0.7484, 0.2342, 0.4431], ["Ge", 0.4792, 0.4619, 0.4555], ["Ge", 0.7462, 0.7722, 0.4523], ["Ge", 0.1177, 0.3854, 0.4045], ["Ge", 0.3669, 0.124, 0.4093], ["Ge", 0.1238, 0.8646, 0.4158], ["Ge", 0.3753, 0.6165, 0.4122], ["Ge", 0.6239, 0.375, 0.4061], ["Ge", 0.887, 0.1097, 0.4076], ["Ge", 0.6176, 0.8845, 0.4075], ["Ge", 0.8634, 0.6247, 0.4119], ["Ge", 1.0, 0.2477, 0.3624], ["Ge", 0.2442, 0.9927, 0.3654], ["Ge", 0.9973, 0.7473, 0.3656], ["Ge", 0.2519, 0.5033, 0.3616], ["Ge", 0.4974, 0.2454, 0.3626], ["Ge", 0.7496, 0.0006, 0.3616], ["Ge", 0.4959, 0.748, 0.3646], ["Ge", 0.7489, 0.5015, 0.3626], ["Ge", 0.125, 0.125, 0.3173], ["Ge", 0.375, 0.375, 0.3173], ["Ge", 0.125, 0.625, 0.3173], ["Ge", 0.375, 0.875, 0.3173], ["Ge", 0.625, 0.125, 0.3173], ["Ge", 0.875, 0.375, 0.3173], ["Ge", 0.625, 0.625, 0.3173], ["Ge", 0.875, 0.875, 0.3173], ["Ge", 0.0, 0.0, 0.272], ["Ge", 0.25, 0.25, 0.272], ["Ge", 0.0, 0.5, 0.272], ["Ge", 0.25, 0.75, 0.272], ["Ge", 0.5, 0.0, 0.272], ["Ge", 0.75, 0.25, 0.272], ["Ge", 0.5, 0.5, 0.272], ["Ge", 0.75, 0.75, 0.272], ["Ge", 0.125, 0.375, 0.2267], ["Ge", 0.375, 0.125, 0.2267], ["Ge", 0.125, 0.875, 0.2267], ["Ge", 0.375, 0.625, 0.2267], ["Ge", 0.625, 0.375, 0.2267], ["Ge", 0.875, 0.125, 0.2267], ["Ge", 0.625, 0.875, 0.2267], ["Ge", 0.875, 0.625, 0.2267], ["Ge", 0.0, 0.25, 0.1813], ["Ge", 0.25, 0.0, 0.1813], ["Ge", 0.0, 0.75, 0.1813], ["Ge", 0.25, 0.5, 0.1813], ["Ge", 0.5, 0.25, 0.1813], ["Ge", 0.75, 0.0, 0.1813], ["Ge", 0.5, 0.75, 0.1813], ["Ge", 0.75, 0.5, 0.1813], ["Ge", 0.125, 0.125, 0.136], ["Ge", 0.375, 0.375, 0.136], ["Ge", 0.125, 0.625, 0.136], ["Ge", 0.375, 0.875, 0.136], ["Ge", 0.625, 0.125, 0.136], ["Ge", 0.875, 0.375, 0.136], ["Ge", 0.625, 0.625, 0.136], ["Ge", 0.875, 0.875, 0.136], ["Ge", 0.0016, 0.0018, 0.0888], ["Ge", 0.2562, 0.2457, 0.0887], ["Ge", 0.9997, 0.4959, 0.0879], ["Ge", 0.2463, 0.7567, 0.0919], ["Ge", 0.5095, 0.9934, 0.0908], ["Ge", 0.7421, 0.259, 0.0899], ["Ge", 0.4972, 0.4974, 0.091], ["Ge", 0.7555, 0.7511, 0.089], ["Ge", 0.135, 0.3745, 0.0422], ["Ge", 0.3854, 0.1095, 0.0446], ["Ge", 0.1443, 0.8903, 0.0416], ["Ge", 0.3732, 0.6302, 0.0504], ["Ge", 0.6133, 0.3787, 0.0406], ["Ge", 0.8701, 0.1343, 0.0474], ["Ge", 0.6432, 0.885, 0.0415], ["Ge", 0.871, 0.6231, 0.0408], ["Ge", 0.0177, 0.2268, 0.0034], ["Ge", 0.3176, 0.9612, 0.9894], ["Ge", 0.0213, 0.7484, 0.0054], ["Ge", 0.235, 0.5382, 0.0008], ["Ge", 0.5092, 0.2234, 0.9973], ["Ge", 0.7435, 0.0432, 0.9928], ["Ge", 0.509, 0.7472, 0.0087], ["Ge", 0.7067, 0.5337, 0.996], ["O", 0.1121, 0.71, 0.7581], ["Zr", 0.2659, 0.972, 0.8705], ["O", 0.1605, 0.3635, 0.6355], ["O", 0.9964, 0.5494, 0.9198], ["O", 0.5082, 0.064, 0.7944], ["O", 0.1349, 0.8813, 0.9008], ["O", 0.4024, 0.7535, 0.676], ["O", 0.2155, 0.8316, 0.5947], ["Zr", 0.0939, 0.8799, 0.6372], ["O", 0.1261, 0.1275, 0.6934], ["O", 0.9511, 0.447, 0.5018], ["Zr", 0.5137, 0.2147, 0.8324], ["O", 0.8403, 0.6714, 0.6615], ["Zr", 0.1374, 0.1199, 0.5345], ["O", 0.9285, 0.5253, 0.7678], ["O", 0.628, 0.138, 0.9741], ["O", 0.5995, 0.3814, 0.8503], ["Zr", 0.9063, 0.0531, 0.5939], ["Zr", 0.2087, 0.7092, 0.7067], ["Zr", 0.5952, 0.7583, 0.556], ["O", 0.9424, 0.2939, 0.7987], ["Zr", 0.5218, 0.22, 0.643], ["Zr", 0.3827, 0.0223, 0.5667], ["O", 0.48, 0.3938, 0.6103], ["O", 0.6627, 0.9078, 0.9098], ["O", 0.381, 0.1385, 0.8698], ["O", 0.3686, 0.3589, 0.4708], ["O", 0.6841, 0.2754, 0.6463], ["O", 0.9825, 0.8151, 0.9547], ["O", 0.9378, 0.8739, 0.6003], ["O", 0.028, 0.6876, 0.8457], ["Zr", 0.5963, 0.3967, 0.7395], ["O", 0.1359, 0.115, 0.8985], ["O", 0.7373, 0.4464, 0.703], ["O", 0.0897, 0.0517, 0.6058], ["O", 0.8904, 0.2543, 0.8763], ["O", 0.7196, 0.6698, 0.8453], ["O", 0.838, 0.731, 0.7687], ["O", 0.7188, 0.4756, 0.7885], ["Zr", 0.8791, 0.3478, 0.5464], ["Zr", 0.7, 0.8415, 0.7666], ["O", 0.6253, 0.1461, 0.4637], ["Zr", 0.5897, 0.5464, 0.8272], ["O", 0.5366, 0.2515, 0.7114], ["O", 0.4834, 0.4991, 0.691], ["O", 0.5142, 0.6377, 0.8823], ["O", 0.9816, 0.3072, 0.958], ["Zr", 0.8441, 0.7141, 0.6019], ["O", 0.6962, 0.3333, 0.5601], ["O", 0.1103, 0.6134, 0.4733], ["Zr", 0.2013, 0.6709, 0.8099], ["Zr", 0.8789, 0.6171, 0.8204], ["O", 0.5531, 0.7664, 0.8003], ["O", 0.6526, 0.7453, 0.4958], ["Zr", 0.3928, 0.9332, 0.683], ["O", 0.8355, 0.0331, 0.9457], ["O", 0.3343, 0.0008, 0.7421], ["O", 0.9137, 0.3981, 0.6096], ["O", 0.2338, 0.6611, 0.8872], ["Zr", 0.5935, 0.8045, 0.867], ["O", 0.5337, 0.0561, 0.6761], ["O", 0.4056, 0.2571, 0.9572], ["O", 0.9236, 0.2626, 0.716], ["Zr", 0.5908, 0.0952, 0.7378], ["O", 0.1554, 0.2986, 0.8579], ["O", 0.4179, 0.3076, 0.7921], ["Zr", 0.0219, 0.9998, 0.93], ["Zr", 0.4145, 0.8861, 0.7898], ["O", 0.5201, 0.1471, 0.5818], ["O", 0.0078, 0.0092, 0.5116], ["O", 0.1607, 0.2269, 0.4863], ["O", 0.5368, 0.8987, 0.7354], ["Zr", 0.923, 0.0721, 0.7126], ["O", 0.8473, 0.4697, 0.8562], ["O", 0.7564, 0.4638, 0.9495], ["Zr", 0.2671, 0.3802, 0.8151], ["O", 0.0729, 0.09, 0.9827], ["O", 0.2421, 0.5379, 0.6936], ["O", 0.1936, 0.0697, 0.821], ["O", 0.4434, 0.8513, 0.572], ["O", 0.8572, 0.8639, 0.4741], ["O", 0.2943, 0.7194, 0.5086], ["O", 0.1471, 0.4925, 0.7907], ["Zr", 0.7628, 0.0254, 0.8792], ["O", 0.5984, 0.6418, 0.9791], ["O", 0.1742, 0.2759, 0.7667], ["O", 0.6612, 0.6919, 0.7235], ["Zr", 0.1842, 0.1015, 0.7534], ["Zr", 0.0772, 0.6999, 0.91], ["Zr", 0.3125, 0.7078, 0.5712], ["Zr", 0.0661, 0.5296, 0.6323], ["O", 0.6597, 0.2479, 0.7779], ["O", 0.4093, 0.8349, 0.9764], ["O", 0.3561, 0.3724, 0.8789], ["O", 0.5107, 0.0274, 0.5126], ["O", 0.6815, 0.1654, 0.856], ["O", 0.4427, 0.903, 0.8567], ["O", 0.7069, 0.8308, 0.592], ["Zr", 0.2044, 0.1871, 0.6369], ["Zr", 0.0371, 0.1713, 0.8394], ["O", 0.9724, 0.2047, 0.5594], ["O", 0.7928, 0.2519, 0.4966], ["O", 0.5087, 0.5315, 0.7706], ["O", 0.8774, 0.1406, 0.6483], ["O", 0.478, 0.6267, 0.575], ["O", 0.5456, 0.4789, 0.5055], ["Zr", 0.027, 0.3873, 0.7498], ["O", 0.2478, 0.5646, 0.6063], ["O", 0.3062, 0.0239, 0.9385], ["O", 0.941, 0.0241, 0.8699], ["O", 0.9829, 0.6123, 0.5862], ["Zr", 0.4889, 0.6551, 0.7213], ["Zr", 0.8264, 0.5986, 0.7177], ["Zr", 0.6449, 0.1646, 0.534], ["O", 0.3395, 0.5484, 0.8289], ["O", 0.9733, 0.476, 0.6897], ["Zr", 0.3651, 0.5474, 0.8952], ["O", 0.336, 0.0345, 0.6333], ["O", 0.0147, 0.0755, 0.7701], ["O", 0.3074, 0.5018, 0.9537], ["Zr", 0.8965, 0.4089, 0.9166], ["O", 0.7098, 0.6036, 0.5738], ["O", 0.2639, 0.0043, 0.5223], ["Zr", 0.3348, 0.4476, 0.6488], ["Zr", 0.7774, 0.3191, 0.8268], ["O", 0.2558, 0.8434, 0.8216], ["O", 0.7168, 0.9123, 0.8289], ["O", 0.7539, 0.0095, 0.7388], ["Zr", 0.2864, 0.2282, 0.9103], ["O", 0.76, 0.0675, 0.5584], ["Zr", 0.8433, 0.3287, 0.6629], ["O", 0.0868, 0.7011, 0.6583], ["O", 0.2645, 0.1819, 0.5755], ["O", 0.3457, 0.725, 0.7585], ["Zr", 0.5832, 0.4772, 0.5673], ["O", 0.1359, 0.6542, 0.9804], ["O", 0.973, 0.9341, 0.6845], ["O", 0.2145, 0.8825, 0.6869], ["O", 0.3506, 0.2685, 0.662]]}, "definitions": "The barrier for holes is the channel's valence edge less the insulator's, and that for electrons is the insulator's conduction edge less the channel's. By our own rule, the glass's valence edge passes over one filled level for every 20 anions, which in oxides usually puts it 0.2 to 0.7 eV under the highest, and with nitrogen can put it further. Its conduction edge passes over up to as many empty levels that are spread over fewer than ten atoms.", "run_times": ["r²SCAN and HSE06 on the channel's crystal in our DFT code (8 atoms): 44 s on 16 vCPUs (Intel Xeon).", "melt, quench and vibrations of the glass with PET-MAD, 6 runs (99 atoms): 888 to 1,535 s each on 4 vCPUs (AMD EPYC, Intel Xeon).", "r²SCAN relaxation of the glass in our DFT code, 6 runs (99 atoms): 70 to 394 s each on 16 vCPUs (AMD EPYC, Intel Xeon).", "levels of the glass in our DFT code, once with HSE06 and twice with dielectric-dependent PBE0, 6 runs (99 atoms): 195 to 486 s each on 16 vCPUs (AMD EPYC, Intel Xeon).", "melt and quench of the insulator on the channel with PET-MAD, 10 runs (227 atoms): 571 to 2,848 s each on 16 vCPUs (AMD EPYC, Intel Xeon).", "r²SCAN relaxation of the stack in our DFT code, 10 runs (227 atoms): 217 to 574 s each on 16 vCPUs (AMD EPYC, Intel Xeon)."]}